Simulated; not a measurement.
{"material": "amorphous In₀.₈Mg₀.₂O₁.₄ on GaN", "family": "amorphous insulators on GaN and silicon carbide", "design": {"channel": "GaN", "host": "In", "guest": "Mg", "share": 0.2, "nitrogen": 0}, "what": "one cell of amorphous In₀.₈Mg₀.₂O₁.₄", "formula": "In40Mg10O70", "method": "Quenched from the melt with the learned potential PET-MAD, which also gave the vibrations, and relaxed with its cell in r²SCAN (our DFT code). The gap with vibrations is from one snapshot, so its difference from the gap at rest is noisy. A gap is at Γ. It passes over one filled level for every 20 anions, and up to as many empty ones that are spread over fewer than ten atoms. The optical permittivity is from r²SCAN in VASP.", "check_against_measurements": {"summary": "Barriers for holes were compared with 18 photoemission values from three groups, mostly of simple oxides on GaN. A change of insulator within one group's values was 0.63 eV off, against 1.03 eV for predicting no change, but among the metal oxides alone it was hardly better than predicting no change. Barriers for electrons failed the same check (1.6 eV off, no better than no change), and oxynitrides, the interface's own dipole and the other properties are unchecked.", "properties": {"barrier for holes": {"bar": "missed, with an error in a change of 0.63 eV, where 0.5 was allowed and predicting no change gives 1.03", "least_change_taken_as_resolved": "0.65 eV"}}, "failed": {"barrier for electrons": "an error in a change of 1.63 eV, against a bar of 0.50 and 1.60 for predicting no change"}}, "known_limit": "Against 12 measured cases on GaN and SiC, ten of this method's conduction edges were within about 0.8 eV, as often high as low. MgO's was about 3 eV too low, and that of an oxide of Al and Ti 1.5 eV too high. So a change in the barrier for electrons between insulators was no better than predicting none.", "caveats": ["By our own rule, a cell is partly crystallised if its cations' strongest Bragg peak is over half a perfect crystal's. Glassy ones have 0.15 to 0.4 of it, and some lie between.", "The hybrid's gaps of these glasses can miss those of real films by about 2 eV either way. Silica's is 9.9 eV against a measured 8.9 (Afanas'ev and Stesmans, 2000), and MgO's barriers on GaN are 2.3 eV for holes and 0.1 for electrons, against a measured 1.2 and 2.8 (Supardan and colleagues, 2019)."], "quench_ps": 14.7, "partly_crystallised": false, "density_g_cm3": 6.394, "optical_permittivity_zz": 4.365, "gap_ev": {"r2scan": 1.386, "hse06": 2.3, "dielectric_dependent_pbe0": 2.833, "dielectric_dependent_pbe0_with_vibrations": 2.529}, "cations": {"In": {"anions_around": 5.65, "median_bond_angstrom": 2.174}, "Mg": {"anions_around": 4.9, "median_bond_angstrom": 2.043}}, "largest_force_left_ev_angstrom": 0.053, "structure_from_learned_potential": {"lattice_angstrom": [[11.564, 0.0, 0.0], [0.0, 11.564, 0.0], [0.0, 0.0, 11.564]], "sites_fractional": [["Mg", 0.2163, 0.2298, 0.2319], ["In", 0.1992, 0.6678, 0.5218], ["In", 0.5462, 0.9624, 0.6677], ["In", 0.1839, 0.0286, 0.0622], ["Mg", 0.7853, 0.0414, 0.717], ["O", 0.1425, 0.5115, 0.9131], ["O", 0.6418, 0.8674, 0.3413], ["O", 0.5148, 0.2335, 0.0412], ["O", 0.0301, 0.7019, 0.7866], ["In", 0.8666, 0.5569, 0.1769], ["O", 0.5016, 0.1346, 0.5715], ["In", 0.7459, 0.2921, 0.2762], ["O", 0.6622, 0.5522, 0.1644], ["O", 0.0544, 0.8349, 0.2607], ["In", 0.0609, 0.4616, 0.332], ["In", 0.3333, 0.4047, 0.475], ["O", 0.8942, 0.2202, 0.1695], ["In", 0.4982, 0.0768, 0.1355], ["O", 0.453, 0.4623, 0.3228], ["In", 0.5165, 0.4416, 0.7576], ["O", 0.764, 0.8031, 0.8108], ["O", 0.2766, 0.7664, 0.6722], ["O", 0.6814, 0.6347, 0.4118], ["O", 0.6383, 0.0389, 0.8086], ["O", 0.2187, 0.5186, 0.3924], ["O", 0.6922, 0.3759, 0.4496], ["In", 0.4624, 0.8424, 0.383], ["O", 0.8036, 0.1947, 0.6404], ["In", 0.6505, 0.7185, 0.2246], ["O", 0.8229, 0.6552, 0.0252], ["O", 0.6841, 0.3458, 0.121], ["O", 0.8639, 0.8919, 0.4548], ["In", 0.9161, 0.2501, 0.5082], ["O", 0.839, 0.7201, 0.2585], ["O", 0.0317, 0.7658, 0.0136], ["O", 0.1717, 0.0873, 0.6603], ["O", 0.8448, 0.924, 0.9847], ["O", 0.6152, 0.5454, 0.8854], ["In", 0.3509, 0.9001, 0.8626], ["In", 0.6352, 0.2599, 0.5831], ["O", 0.0056, 0.6001, 0.4605], ["Mg", 0.7228, 0.5013, 0.0086], ["Mg", 0.4899, 0.6634, 0.9098], ["In", 0.9911, 0.2951, 0.0299], ["In", 0.2153, 0.6538, 0.8096], ["Mg", 0.7341, 0.0093, 0.35], ["In", 0.4462, 0.6911, 0.6571], ["In", 0.6482, 0.89, 0.9342], ["In", 0.8442, 0.3377, 0.7666], ["O", 0.238, 0.8773, 0.1419], ["O", 0.7046, 0.9632, 0.5887], ["O", 0.2307, 0.2428, 0.8456], ["O", 0.85, 0.9889, 0.2157], ["In", 0.9707, 0.5949, 0.9357], ["O", 0.9488, 0.9891, 0.7396], ["O", 0.5211, 0.8186, 0.5495], ["In", 0.3945, 0.792, 0.1055], ["In", 0.9431, 0.8446, 0.8548], ["O", 0.8111, 0.1653, 0.3857], ["O", 0.1351, 0.0787, 0.247], ["O", 0.8967, 0.4445, 0.0235], ["O", 0.805, 0.212, 0.9125], ["In", 0.3445, 0.1765, 0.7027], ["In", 0.3545, 0.2712, 0.9735], ["O", 0.5899, 0.1408, 0.2955], ["In", 0.2114, 0.4989, 0.0851], ["In", 0.966, 0.1037, 0.2964], ["O", 0.9111, 0.4105, 0.5919], ["O", 0.1848, 0.973, 0.8896], ["O", 0.3746, 0.9957, 0.7119], ["O", 0.3255, 0.7349, 0.9359], ["Mg", 0.9777, 0.9506, 0.57], ["O", 0.1338, 0.3454, 0.1399], ["Mg", 0.3471, 0.6132, 0.3153], ["O", 0.4579, 0.2675, 0.8142], ["In", 0.8195, 0.5236, 0.4741], ["In", 0.2113, 0.9236, 0.3204], ["O", 0.2456, 0.3071, 0.6073], ["Mg", 0.2369, 0.928, 0.6088], ["Mg", 0.9744, 0.5868, 0.6577], ["O", 0.3097, 0.2457, 0.3766], ["O", 0.5966, 0.5803, 0.6478], ["In", 0.1556, 0.3872, 0.7559], ["O", 0.2794, 0.6433, 0.1592], ["In", 0.5593, 0.5158, 0.4684], ["In", 0.904, 0.8309, 0.1303], ["O", 0.6628, 0.3316, 0.7537], ["In", 0.5256, 0.4198, 0.161], ["O", 0.8705, 0.5211, 0.7939], ["In", 0.9696, 0.764, 0.3973], ["O", 0.6538, 0.0432, 0.044], ["O", 0.825, 0.6663, 0.5988], ["O", 0.0309, 0.1189, 0.9974], ["O", 0.5126, 0.8082, 0.7985], ["In", 0.08, 0.1092, 0.8158], ["O", 0.2875, 0.7714, 0.3911], ["O", 0.8746, 0.4411, 0.3162], ["In", 0.6231, 0.1967, 0.9017], ["O", 0.3889, 0.5677, 0.7882], ["O", 0.0536, 0.5752, 0.1836], ["O", 0.1479, 0.5445, 0.6651], ["O", 0.4091, 0.9817, 0.2771], ["In", 0.8284, 0.0908, 0.0539], ["O", 0.4721, 0.7167, 0.2567], ["O", 0.2827, 0.0186, 0.4661], ["In", 0.7154, 0.7975, 0.509], ["O", 0.3065, 0.1559, 0.1064], ["O", 0.0637, 0.2892, 0.3928], ["In", 0.7298, 0.6357, 0.7613], ["O", 0.0112, 0.0895, 0.4796], ["O", 0.4351, 0.9535, 0.0119], ["O", 0.4867, 0.3783, 0.5766], ["In", 0.4396, 0.1184, 0.399], ["O", 0.0126, 0.2906, 0.8137], ["Mg", 0.1365, 0.7351, 0.1471], ["In", 0.1743, 0.1699, 0.4926], ["O", 0.3897, 0.5929, 0.5093], ["O", 0.572, 0.7592, 0.0426], ["O", 0.0978, 0.8344, 0.5286], ["O", 0.3796, 0.4332, 0.0517]]}, "structure_after_r2scan": {"lattice_angstrom": [[11.828, -0.182, -0.158], [-0.182, 11.395, -0.041], [-0.158, -0.041, 11.48]], "sites_fractional": [["Mg", 0.2199, 0.2331, 0.223], ["In", 0.2005, 0.6677, 0.5188], ["In", 0.5488, 0.9691, 0.6592], ["In", 0.1884, 0.0249, 0.0635], ["Mg", 0.789, 0.0361, 0.7153], ["O", 0.1423, 0.5103, 0.9146], ["O", 0.6513, 0.8657, 0.3474], ["O", 0.5147, 0.234, 0.0234], ["O", 0.03, 0.7005, 0.7894], ["In", 0.8615, 0.5548, 0.1763], ["O", 0.5139, 0.1279, 0.5554], ["In", 0.7439, 0.2922, 0.27], ["O", 0.6629, 0.5462, 0.1704], ["O", 0.0538, 0.8326, 0.2617], ["In", 0.0582, 0.4607, 0.3252], ["In", 0.3292, 0.4111, 0.4765], ["O", 0.8927, 0.2214, 0.167], ["In", 0.4969, 0.0861, 0.1296], ["O", 0.4492, 0.4674, 0.3236], ["In", 0.5149, 0.4386, 0.7532], ["O", 0.761, 0.8019, 0.8021], ["O", 0.2786, 0.7676, 0.6745], ["O", 0.6811, 0.6325, 0.4138], ["O", 0.644, 0.0377, 0.805], ["O", 0.2146, 0.5231, 0.3891], ["O", 0.6916, 0.3776, 0.4513], ["In", 0.4729, 0.854, 0.3828], ["O", 0.8018, 0.1931, 0.6412], ["In", 0.6482, 0.7151, 0.2299], ["O", 0.8239, 0.6541, 0.0222], ["O", 0.6875, 0.3419, 0.1079], ["O", 0.8718, 0.8793, 0.4751], ["In", 0.9104, 0.2476, 0.5083], ["O", 0.8374, 0.7186, 0.2613], ["O", 0.0296, 0.7741, 0.0142], ["O", 0.1657, 0.0787, 0.6558], ["O", 0.8372, 0.92, 0.9859], ["O", 0.613, 0.5439, 0.8854], ["In", 0.3537, 0.9009, 0.8575], ["In", 0.6375, 0.2596, 0.5822], ["O", 0.0059, 0.5981, 0.4628], ["Mg", 0.714, 0.4938, 0.0115], ["Mg", 0.4888, 0.6598, 0.9133], ["In", 0.9879, 0.2909, 0.0251], ["In", 0.2134, 0.6541, 0.8102], ["Mg", 0.7698, 0.9865, 0.383], ["In", 0.4452, 0.6908, 0.6605], ["In", 0.6492, 0.8854, 0.9308], ["In", 0.8455, 0.3336, 0.7687], ["O", 0.2414, 0.8792, 0.1533], ["O", 0.7065, 0.964, 0.5799], ["O", 0.2274, 0.2434, 0.8423], ["O", 0.8581, 0.9839, 0.2237], ["In", 0.9729, 0.5916, 0.9415], ["O", 0.9497, 0.9855, 0.7428], ["O", 0.523, 0.8163, 0.5519], ["In", 0.3922, 0.7943, 0.1069], ["In", 0.9361, 0.8395, 0.8565], ["O", 0.8026, 0.1624, 0.381], ["O", 0.1376, 0.0816, 0.2514], ["O", 0.8975, 0.4412, 0.0238], ["O", 0.8115, 0.2063, 0.9134], ["In", 0.3325, 0.1762, 0.7009], ["In", 0.3568, 0.2748, 0.9649], ["O", 0.5487, 0.2228, 0.2705], ["In", 0.216, 0.4952, 0.0859], ["In", 0.9714, 0.1148, 0.292], ["O", 0.9112, 0.4091, 0.5947], ["O", 0.194, 0.9747, 0.8878], ["O", 0.38, 0.0005, 0.7067], ["O", 0.3264, 0.7339, 0.936], ["Mg", 0.9955, 0.9504, 0.5778], ["O", 0.1271, 0.3489, 0.1462], ["Mg", 0.3495, 0.6172, 0.3167], ["O", 0.4521, 0.2682, 0.8039], ["In", 0.8191, 0.5201, 0.4727], ["In", 0.2047, 0.9208, 0.3302], ["O", 0.2406, 0.3082, 0.605], ["Mg", 0.2469, 0.9287, 0.6023], ["Mg", 0.9741, 0.5828, 0.6584], ["O", 0.2978, 0.2561, 0.3749], ["O", 0.5936, 0.5822, 0.648], ["In", 0.1516, 0.3861, 0.7533], ["O", 0.2746, 0.6459, 0.1615], ["In", 0.5584, 0.5133, 0.4684], ["In", 0.9037, 0.8274, 0.1314], ["O", 0.6634, 0.3301, 0.757], ["In", 0.5265, 0.3942, 0.1737], ["O", 0.8712, 0.5175, 0.7966], ["In", 0.9692, 0.761, 0.3971], ["O", 0.6502, 0.0437, 0.0456], ["O", 0.8251, 0.6568, 0.6035], ["O", 0.0376, 0.1142, 0.0002], ["O", 0.5108, 0.8118, 0.8019], ["In", 0.083, 0.1049, 0.8183], ["O", 0.2984, 0.7785, 0.3968], ["O", 0.8717, 0.4374, 0.3156], ["In", 0.6311, 0.1979, 0.8999], ["O", 0.3887, 0.5631, 0.7887], ["O", 0.046, 0.5788, 0.1814], ["O", 0.1463, 0.5452, 0.6649], ["O", 0.4344, 0.9979, 0.2805], ["In", 0.8225, 0.0853, 0.0602], ["O", 0.4726, 0.7228, 0.2574], ["O", 0.2846, 0.0303, 0.4627], ["In", 0.716, 0.7874, 0.5218], ["O", 0.3083, 0.1616, 0.1024], ["O", 0.0518, 0.2889, 0.3928], ["In", 0.7314, 0.6259, 0.7651], ["O", 0.0038, 0.0886, 0.4784], ["O", 0.4257, 0.9561, 0.0156], ["O", 0.4857, 0.3719, 0.5718], ["In", 0.4347, 0.1435, 0.3919], ["O", 0.0127, 0.2861, 0.8114], ["Mg", 0.1341, 0.7351, 0.1487], ["In", 0.1678, 0.1709, 0.4856], ["O", 0.3874, 0.5914, 0.5121], ["O", 0.5697, 0.7603, 0.0445], ["O", 0.1099, 0.8396, 0.5174], ["O", 0.3791, 0.4281, 0.0633]]}, "run_times": ["r²SCAN and HSE06 on the channel's crystal in our DFT code (4 atoms): 11 s on 16 vCPUs (Intel Xeon).", "melt, quench and vibrations of the glass with PET-MAD, 6 runs (120 atoms): 2,416 to 3,695 s each on 4 vCPUs (AMD EPYC).", "r²SCAN relaxation of the glass in our DFT code, 6 runs (120 atoms): 203 to 522 s each on 16 vCPUs (AMD EPYC).", "levels of the glass in our DFT code, once with HSE06 and twice with dielectric-dependent PBE0, 6 runs (120 atoms): 329 to 524 s each on 16 vCPUs (AMD EPYC).", "melt and quench of the insulator on the channel with PET-MAD, 10 runs (297 atoms): 944 to 2,157 s each on 16 vCPUs (AMD EPYC, Intel Xeon).", "r²SCAN relaxation of the stack in our DFT code, 10 runs (387 atoms): 360 to 776 s each on 16 vCPUs (AMD EPYC, Intel Xeon)."]}